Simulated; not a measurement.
{"formula": "Eu7Cl2F12", "space_group": "P-6", "property": "core-level binding energy in X-ray photoemission", "of": {"line": "Cl 2p3/2"}, "method": {"name": "HSE06 without the valence electrons' spin–orbit coupling, with a core electron taken out of one atom in a supercell of 63 atoms, and the valence electrons relaxed (ΔSCF)", "program": "dft", "known_error": "In our tests without moments, this calculation in HSE06 missed 25 measured lines of B to Ti by 0.45 eV on average, mostly on the low side."}, "notes": ["The spins were started in the crystal's ferromagnetic order.", "Counted from the valence band's top, an energy tells as much of that top as of the atom's charge, and a spectrum that is counted from the Fermi level would lie higher.", "The sites of Cl are numbered as the structure lists them, and a value without a site is the mean over its atoms.", "The energies are the calculation's own, with no measured line to set their scale. In the supercell, the DFT code's search for a lower state of the electrons was off. Satellites, vibrations and surfaces are left out.", "The remaining notes are on the crystal's structure and ground state.", "r²SCAN can make the volume of a compound of divalent Eu 5% too small.", "r²SCAN puts europium's filled 4f states too high, so the real gap may be much wider than r²SCAN's.", "r²SCAN can choose the wrong magnetic order, or give one to a crystal that really has none."], "caution": "The crystal's structure or ground state is in some doubt; see the notes after the results.", "structure": {"cell": {"a": 9.98, "c": 3.894}, "sites": [["Eu", "1a", 0, 0, 0], ["Eu", "3j", 0.4104, 0.1119, 0], ["Eu", "3k", 0.1148, 0.7119, 0.5], ["Cl", "1c", "1/3", "2/3", 0], ["Cl", "1f", "2/3", "1/3", 0.5], ["F", "3j", 0.1192, 0.2762, 0], ["F", "3j", 0.4303, 0.3688, 0], ["F", "3k", 0.0479, 0.4353, 0.5], ["F", "3k", 0.2153, 0.1203, 0.5]], "relaxed_in": "r²SCAN", "starting_structure": "a calculated one from the Materials Project"}, "values": {"binding_energy_from_the_valence_band_top_eV": 199.73, "binding_energy_from_the_valence_band_top_by_site_eV": {"Cl1": 199.6, "Cl2": 199.85}, "counted_from": "the valence band's top"}, "ground_state": {"method": "r²SCAN", "program": "dft", "energy_above_hull_meV_per_atom": 0, "magnetic_order": "ferromagnetic", "kind_of_order_is_decided_in_this_method": false}, "notes_on_the_results": {"notes": ["The same calculation in plain r²SCAN gives a mean of 203.70 eV. Part of that difference is the core's own, and alike in all of the element's crystals.", "The hole leaves the supercell charged. The DFT code adds 0.69 eV for its periodic images, with the electrons' permittivity of 2.9 to 3.0 that it gives in PBEsol+U.", "The remaining notes are on the crystal's structure and ground state.", "The magnetic order is undecided, since the lowest states are too close to rank with confidence.", "The gap depends on the order: in r²SCAN and on the same k-points, another state, with a net moment of 7.0 μB per formula unit, has a gap that is 0.14 eV wider."]}, "run_times": {"this_property": ["HSE06 single point (21 atoms, 54 k-points, spin-polarised): 4.0 min on 16 vCPUs (Intel Xeon).", "PBEsol+U DFPT permittivity and Born charges with their ground state (21 atoms, 144 k-points, further k-points of its own for the field's response, spin-polarised): 3.0 min on 16 vCPUs (Intel Xeon).", "pydefect, image-charge correction: 2 s on 4 vCPUs (AMD EPYC).", "HSE06 ΔSCF core-level binding energy from a ground state and a core-hole run, 2 runs (63 atoms, 18 k-points, spin-polarised): 69 to 86 min each on 32 vCPUs (Intel Xeon).", "r²SCAN single point (21 atoms, 54 k-points, spin-polarised): 72 s on 4 vCPUs (Intel Xeon).", "r²SCAN ΔSCF core-level binding energy from a ground state and a core-hole run, 2 runs (63 atoms, 18 k-points, spin-polarised): 8.0 to 9.6 min each on 16 vCPUs (Intel Xeon).", "Together these used 89 vCPU-hours."]}}